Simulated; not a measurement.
{"formula": "YIn2AlSe6", "space_group": "C2/c", "property": "orbital make-up of the electronic states", "method": {"name": "r²SCAN+rVV10, with Löwdin's projections of the states", "program": "our DFT code", "known_error": "In our tests on 61 crystals, our DFT code and VASP agreed within 0.05 eV on a centre and 1 point on a share nine times in ten, but another choice of orbitals often changes a share by 10 to 60% of itself, and typically moves a centre by 0.1 eV, or by 0.3 for an early metal's d and 0.7 for a metal's p."}, "notes": ["Our DFT code projects the states on free atoms' orbitals, made orthogonal by Löwdin's method, and our own script averages over energy, so counts and shares are approximate.", "A shell's centre is the mean energy of the middle 80% of its filled states, over all its element's atoms, and its marks are the means around their 10% and 90% points. Its count includes its share of the bonds, so a formally empty shell has one too.", "Energies are from the valence-band top, and states are counted down to −17 eV. A shell may have gaps between its marks, so its centre is a mean and needn't be a level. Weight in a distant band can pull a mark far out, and the centre too.", "The shares of the highest filled and the lowest empty state are means over any states that are degenerate with them. Those within 0.3 eV can differ, since a flatter band nearby can outweigh that state.", "The rest of the states lies in shells that aren't named, such as most elements' outer s, or in no orbital, as between the atoms. Most metals' empty p shells aren't projected on, so their neighbours' counts and shares take in part of that weight.", "The d shell of Y is wide enough to take in part of the neighbours' states, so its weight in the filled states can be too high.", "These states are calculated without spin–orbit coupling, which would split In 5p and Se 4p.", "The remaining notes are on the crystal's structure and ground state.", "The gap in r²SCAN+rVV10 is typically 20 to 30% too narrow, by our tests."], "caution": "The crystal's structure or ground state is in some doubt; see the notes after the results.", "structure": {"cell": {"a": 12.682, "b": 13.592, "c": 6.95, "beta": 111.09}, "sites": [["Y", "4e", 0, 0.0944, 0.25], ["In", "8f", 0.112, 0.4113, 0.1499], ["Al", "4e", 0, 0.8308, 0.25], ["Se", "8f", 0.1271, 0.2263, 0.079], ["Se", "8f", 0.1326, 0.0646, 0.6712], ["Se", "8f", 0.1212, 0.4091, 0.5345]], "relaxed_in": "r²SCAN+rVV10", "starting_structure": "a calculated one from the Alexandria database"}, "values": {"filled_shells": {"Y 4d": {"electrons_per_atom": 1.6, "centre_eV": null, "lower_mark_eV": null, "upper_mark_eV": -1.0}, "In 5s": {"electrons_per_atom": 1.0, "centre_eV": -5.85, "lower_mark_eV": -12.0, "upper_mark_eV": -3.6}, "In 5p": {"electrons_per_atom": 1.5, "centre_eV": null, "lower_mark_eV": null, "upper_mark_eV": -1.5}, "Al 3p": {"electrons_per_atom": 1.7, "centre_eV": null, "lower_mark_eV": null, "upper_mark_eV": -1.8}, "Se 4p": {"electrons_per_atom": 4.6, "centre_eV": -2.13, "lower_mark_eV": -4.6, "upper_mark_eV": -0.6}}, "shares_within_0.3_eV_of_the_valence_band_top_percent": {"Se 4p": 94, "Y 4d": 2, "In 5p": 1, "the rest": 3}, "shares_within_0.3_eV_of_the_conduction_band_bottom_percent": {"Se 4p": 31, "In 5s": 29, "Y 4d": 21, "In 5p": 6, "Al 3p": 3, "the rest": 10}, "shares_of_the_highest_filled_state_percent": {"Se 4p": 96, "Y 4d": 1, "the rest": 2}, "shares_of_the_lowest_empty_state_percent": {"Se 4p": 28, "In 5s": 25, "Y 4d": 25, "In 5p": 9, "Al 3p": 4, "the rest": 10}}, "ground_state": {"method": "r²SCAN+rVV10", "program": "our DFT code", "energy_above_hull_meV_per_atom": 77, "magnetic_order": "none"}, "notes_on_the_results": {"notes": ["Part of Y 4d lies far down, among the s bands, which pull its lower mark down to −11.1 eV, and can pull its centre too, which comes out at −3.07 eV, so neither is given as a value.", "Part of In 5p lies far down, among the s bands, which pull its lower mark down to −12.7 eV, and can pull its centre too, which comes out at −5.33 eV, so neither is given as a value.", "Part of Al 3p lies far down, among the s bands, which pull its lower mark down to −12.5 eV, and can pull its centre too, which comes out at −5.76 eV, so neither is given as a value.", "The remaining notes are on the crystal's structure and ground state.", "The crystal's strongest bonds, judged by their lengths, formed layers before its relaxation, and now form a three-dimensional network."]}, "run_times": {"this_property": ["Our DFT code, r²SCAN+rVV10 single point with density of states (20 atoms, 36 k-points, 441-point k-mesh for the density of states): 80 s on 16 vCPUs (AMD EPYC)."]}}